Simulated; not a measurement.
{"formula": "Ti2Pd2Cu2GaAl", "space_group": "P-4m2", "property": "plasma frequency and Fermi velocity", "method": {"name": "r²SCAN", "program": "The DFT code and BoltzTraP2 26.3.1", "known_error": "In our tests on 28 metals, its plasma frequencies missed the measured ones by 13% in the median and were mostly too high, most of all in the magnets Fe and FeSn, at 1.7 and 2.6 times the measured."}, "notes": ["BoltzTraP2 interpolated the bands from 180 irreducible k-points. The sums over the Fermi surface are at 300 K, without spin–orbit coupling. The plasma frequency is Drude's, unscreened. All electrons are taken to have one mean free path λ, which isn't calculated. Correlations that make electrons heavier are left out."], "structure": {"cell": {"a": 4.307, "c": 6.122}, "sites": [["Ti", "1a", 0, 0, 0], ["Ti", "1c", 0.5, 0.5, 0.5], ["Pd", "2g", 0, 0.5, 0.2543], ["Cu", "2g", 0, 0.5, 0.7489], ["Ga", "1b", 0.5, 0.5, 0], ["Al", "1d", 0, 0, 0.5]], "relaxed_in": "r²SCAN", "starting_structure": "a calculated one from the Open Quantum Materials Database"}, "values": {"plasma_frequency_eV": 3.23, "rms_fermi_velocity_1e5_m_per_s": 3.6, "resistivity_times_mean_free_path_1e-16_ohm_m2": 17.8, "lowest_plasma_frequency_eV": 3.22, "highest_plasma_frequency_eV": 3.24, "resistivity_times_mean_free_path_along_best_axis_1e-16_ohm_m2": 17.6, "resistivity_times_mean_free_path_along_worst_axis_1e-16_ohm_m2": 18.0}, "ground_state": {"method": "r²SCAN", "program": "dft", "energy_above_hull_meV_per_atom": 19, "magnetic_order": "none"}, "notes_on_the_results": {"notes": ["The plasma frequency is 3.24 eV in the ab plane and 3.22 along c, with a root mean square of 3.23. On their own k-mesh, these sums have 0.44 states per eV and atom at the Fermi level.", "The resistivity times λ is 17.6 × 10⁻¹⁶ Ω m² in the ab plane and 18.0 along c, with a harmonic mean of 17.8."]}, "run_times": {"this_property": ["r²SCAN single point with band energies, 2 runs (8 atoms, 392 k-points): 26 s (bands at 75 k-points) and 37 s (bands at 180 k-points) on 4 vCPUs (AMD EPYC).", "r²SCAN single point with band energies (8 atoms, 392 k-points, bands at 320 k-points): 16 s on 16 vCPUs (AMD EPYC).", "BoltzTraP2, band interpolation and Boltzmann transport, 2 runs (8 atoms, 6 bands): 3 s (75 irreducible k-points) and 4 s (180 irreducible k-points) on 4 vCPUs (AMD EPYC).", "Together these used 8.9 vCPU-minutes."]}}